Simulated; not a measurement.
{"formula": "Li6Ru2O7", "space_group": "P-1", "property": "magnetic ground state among collinear orders", "method": {"name": "r²SCAN", "program": "dft", "known_error": "On insulators without a U in our tests, it told rightly whether a magnet has a net moment or is an antiferromagnet in 124 of 135, missed measured ordered moments by 0.4 μB on average, and gave an order to 9 of 22 that really have none. Its competing phases and elements may have used any of our builds. Put on one zero, their energies agreed within 0.13 meV per atom in nine of ten, but about one magnetic run in fifty ended in another state."}, "notes": ["The moments are spins alone, and a site's is that within a sphere whose radius is about 0.4 of its atom's shortest bond. That holds only a third to three quarters of a 4d or 5d ion's spin.", "A label such as O1 counts that element's sites, in the structure's order."], "caution": "Some of these results are doubtful; see the notes after them.", "values": {"magnetic_order": "ferromagnetic", "kind_of_order_is_decided_in_this_method": false, "net_moment_μB_per_formula_unit": 4.0, "magnetisation_T": 0.34, "site_moments_μB": {"Ru": 1.14, "O1": 0.26, "O2": 0.1, "O3": 0.12, "O4": 0.08}, "list_of_orders": [{"order": "parallel spins", "energy_meV_per_magnetic_atom": 0}, {"order": "spins opposed in all of the Ru–Ru pairs at 2.95 Å, none at 3.05 Å, none at 3.88 Å and all at 5.07 Å", "energy_meV_per_magnetic_atom": 2.8}, {"order": "spins opposed in all of the Ru–Ru pairs at 2.95 Å, all at 3.05 Å, none at 3.88 Å and none at 5.07 Å", "energy_meV_per_magnetic_atom": 3.4}, {"order": "spins opposed in none of the Ru–Ru pairs at 2.95 Å, none at 3.05 Å, none at 3.88 Å and 1/4 at 5.07 Å", "energy_meV_per_magnetic_atom": 6.7}, {"order": "spins opposed in none of the Ru–Ru pairs at 2.95 Å, none at 3.05 Å, all at 3.88 Å and 1/4 at 5.07 Å", "energy_meV_per_magnetic_atom": 78}]}, "structure": {"cell": {"a": 5.041, "b": 5.007, "c": 5.873, "alpha": 88.73, "beta": 72.63, "gamma": 79.23}, "sites": [["Li", "2i", 0.2676, 0.576, 0.4379], ["Li", "2i", 0.2852, 0.1307, 0.1728], ["Li", "2i", 0.3074, 0.14, 0.6804], ["Ru", "2i", 0.2349, 0.6326, 0.9357], ["O", "1a", 0, 0, 0], ["O", "2i", 0.0005, 0.5003, 0.2509], ["O", "2i", 0.467, 0.761, 0.6399], ["O", "2i", 0.4947, 0.7277, 0.1193]], "relaxed_in": "r²SCAN", "starting_structure": "a calculated one from the Open Quantum Materials Database"}, "ground_state": {"method": "r²SCAN", "program": "dft", "energy_above_hull_meV_per_atom": 23}, "notes_on_the_results": {"notes": ["By their coarse meshes of k-points, the list's energies can be several meV off.", "The magnetic order is undecided, since the lowest states are too close to rank with confidence. The values are for one of them. The pairs that O bridges at over 140° are Ru–O–Ru at 3.94 Å (180°).", "This is the lowest state found from 25 collinear starts. The list's distances and energies, per Ru, are from rougher runs with fewer k-points, on one structure close to the final one. The list leaves out further states, from +13.2 up.", "Without a U, the gap in r²SCAN of a compound with moments on an open d shell can be several times too narrow.", "The ground state leaves out spin–orbit coupling, which is strong on Ru, and can change or remove the moments, and with them the order and any gap."]}}